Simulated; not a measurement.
{"material": "amorphous As₃₆Ga₂₈Se₃₆", "nominal_atomic_percent": {"As": 36.0, "Ga": 28.0, "Se": 36.0}, "how_its_cells_were_made": "A learned potential (a NEP) cooled 6 melts of about 100 atoms (starting temperature 1200 K) at 0.7 K/ps, under 0.3 GPa, and another, PET-MAD, annealed them. VASP, in r²SCAN+rVV10 without spin, then relaxed each glass's atoms and volume at 0 K. The melts were cooled under a load, which was chosen to bring six trial glasses near their measured densities. So fast a quench leaves more disorder than a real glass has, and the composition may really crystallise or unmix.", "cells": 6, "density": {"method": "The volume that VASP's r²SCAN+rVV10 gave after the learned potential's quench.", "known_error": "It was about 4% under the measured density in 32 chalcogenide glasses and films.", "g_per_cm3": 4.87}, "thermal_conductivity": {"method": "Calculated by the harmonic theory of Allen and Feldman, in r²SCAN+rVV10 without spin, by our plane-wave PAW DFT code. That relaxed each cell's atoms again at its volume, to 0.003 eV/Å, and found its force constants by perturbation theory, at 420 eV and Γ. They were interpolated to 4×4×4 wavevectors, with the long-ranged forces of the Born charges. Those forces are left out in cells 2, 3, 4 and 6, where the filled and empty levels at that k-point, which may be a defect's, lie within 0.5 eV, and the levels there are smeared by 0.05 eV. A mode's diffusivity sums its couplings to the others by the heat flux, and we gave that sum's delta function a Gaussian's standard deviation of 0.49 to 0.52 meV, which is four spacings of the lower half of the modes. The modes have Bose–Einstein statistics, and the structure is frozen at every temperature. Anharmonicity, the long free paths of sound waves, any electrons' heat and a film's interfaces are left out.", "known_error": "It usually reads low, and it failed its check on changes. For about 35 chalcogenide glasses and films at room temperature, it gave a median of about 0.75 of the measured value, and 0.6 to 1.15 for eight in ten. Most bulk selenides read about 0.7, as did Ge₂Sb₂Te₅, the best-measured film, while one laboratory's films and two Te-rich glasses mostly read high. It followed the changes among bulk Ge–Ga–Se glasses, but among like tellurides it did worse than assuming none. Other temperatures are unchecked, and many such glasses soften or crystallise below 600 K.", "numerical_tests": "In tests on about ten chalcogenide cells, another k-point moved the value at 300 K by up to 4%, and the recommended 500 eV by about 1% at most. Leaving out the Born charges' forces lowered it by 2 to 6%. VASP's force constants, with our own sum, gave 7% more in one cell. Twice the atoms moved GeSe₂'s by −1 ± 3%.", "at_300_k_w_per_m_k": 0.217, "its_standard_error_over_the_cells": 0.003, "by_cell_at_300_k_w_per_m_k": {"1": 0.231, "2": 0.215, "3": 0.215, "4": 0.211, "5": 0.218, "6": 0.21}, "thermal_diffusivity_at_300_k_mm2_per_s": 0.141, "by_temperature_w_per_m_k": {"100 K": 0.187, "150 K": 0.204, "200 K": 0.211, "250 K": 0.215, "300 K": 0.217, "400 K": 0.219, "500 K": 0.22, "600 K": 0.221}}, "minimum_thermal_conductivity": {"method": "Cahill and Pohl's formula, for comparison, with the speeds of sound from Voigt's averages of VASP's r²SCAN+rVV10 elastic constants. For those a learned potential proposed how the ions follow a strain.", "known_error": "It reads high. For about 35 chalcogenides, the value at 300 K was a median 1.3 times the measured one, and 1.1 to 2.1 for eight in ten. Such cells' Young's moduli average about 14% under the measured ones, so the speeds are probably a little low.", "longitudinal_and_transverse_speeds_km_per_s": [3.18, 1.79], "at_300_k_w_per_m_k": 0.42, "at_high_temperature_w_per_m_k": 0.43}, "thermodynamics": {"method": "Our harmonic sums over the same r²SCAN+rVV10 modes of our DFT code, at constant volume.", "known_error": "They weren't checked against measurements. They leave out anharmonicity, expansion, the glass transition and the configurational entropy.", "heat_capacity_j_per_g_k": {"100 K": 0.222, "150 K": 0.271, "200 K": 0.295, "250 K": 0.308, "300 K": 0.315, "400 K": 0.323, "500 K": 0.326, "600 K": 0.328}, "vibrational_entropy_at_300_k_j_per_k_and_mole_of_atoms": 37.6, "zero_point_energy_mev_per_atom": 28.6}, "vibrations": {"method": "Our sums over the same harmonic r²SCAN+rVV10 modes and Allen–Feldman diffusivities of our DFT code, with the cells pooled. A participation ratio is 1 where all atoms share a mode's energy equally.", "known_error": "They weren't checked against measurements. In four cells of various glasses, VASP's wavenumbers agreed within about 5 cm⁻¹ (root mean square). So small a cell describes the lowest band poorly, and overstates a localised mode's participation ratio.", "columns": ["per cent of the modes", "their mean diffusivity in mm²/s", "per cent of the conductivity at 300 K", "their mean participation ratio at Γ", "per cent of the infrared intensity at Γ, by the Born charges of cells 1 and 5"], "by_wavenumber_per_cm": {"0 to 20": [0.5, 1.34, 5.5, 0.38, 0.0], "20 to 40": [4.6, 0.431, 14.7, 0.45, 0.7], "40 to 60": [8.6, 0.297, 18.9, 0.49, 1.6], "60 to 80": [11.0, 0.231, 18.7, 0.5, 2.4], "80 to 100": [10.4, 0.19, 14.6, 0.51, 2.7], "100 to 120": [8.3, 0.144, 8.7, 0.48, 3.3], "120 to 140": [4.5, 0.076, 2.5, 0.32, 2.5], "140 to 160": [3.8, 0.053, 1.4, 0.2, 3.2], "160 to 180": [5.4, 0.058, 2.2, 0.24, 3.8], "180 to 200": [6.5, 0.052, 2.3, 0.25, 11.2], "200 to 220": [7.7, 0.05, 2.7, 0.28, 18.4], "220 to 240": [9.9, 0.051, 3.4, 0.29, 15.7], "240 to 260": [9.0, 0.045, 2.7, 0.26, 15.8], "260 to 280": [6.6, 0.029, 1.3, 0.15, 9.6], "280 to 300": [2.6, 0.017, 0.3, 0.08, 7.4], "300 to 320": [0.6, 0.005, 0.0, 0.05, 1.7]}}, "run_times": ["r²SCAN+rVV10 relaxation, perturbation theory with a field and Allen–Feldman sums in our DFT code, 2 runs (100 atoms): 2,924 to 3,236 s each on 16 vCPUs (AMD EPYC).", "r²SCAN+rVV10 relaxation, perturbation theory and Allen–Feldman sums in our DFT code, 4 runs (100 atoms): 2,878 to 3,203 s each on 16 vCPUs (AMD EPYC)."]}